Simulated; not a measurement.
{"formula": "LaIrPdSn2", "space_group": "P4/nmm", "property": "orbital make-up of the electronic states", "method": {"name": "r²SCAN, with Löwdin's projections of the states", "program": "our DFT code", "known_error": "In our tests on 61 crystals, our DFT code and VASP agreed within 0.05 eV on a centre and 1 point on a share nine times in ten, but another choice of orbitals often changes a share by 10 to 60% of itself, and typically moves a centre by 0.1 eV, or by 0.3 for an early metal's d and 0.7 for a metal's p."}, "notes": ["Our DFT code projects the states on free atoms' orbitals, made orthogonal by Löwdin's method, and our own script averages over energy, so counts and shares are approximate.", "A shell's centre is the mean energy of the middle 80% of its filled states, over all its element's atoms, and its marks are the means around their 10% and 90% points. Its count includes its share of the bonds, so a formally empty shell has one too.", "Energies are from the Fermi level, and states are counted down to −12 eV, or −17 for La 5d, Sn 5s and Sn 5p. A shell may have gaps between its marks, so its centre is a mean and needn't be a level. Weight in a distant band can pull a mark far out, and the centre too.", "Densities of states are of both spins, and are converged to about 5%, except beside narrow peaks and in dips. Those at the Fermi level are averaged over about 0.1 eV, so beside a steep edge they take in its tail.", "The rest of the states lies in shells that aren't named, such as most elements' outer s, or in no orbital, as between the atoms. Most metals' empty p shells aren't projected on, so their neighbours' counts and shares take in part of that weight.", "The d shell of La is wide enough to take in part of the neighbours' states, so its weight in the filled states and at the Fermi level can be too high.", "The f shell of La is empty in the free atom, so its count is mixed in from other states, and its weight in the filled states and at the Fermi level depends much on the projection.", "These states are calculated without spin–orbit coupling, which would split Ir 5d and Sn 5p."], "structure": {"origin_choice": 2, "cell": {"a": 4.613, "c": 10.542}, "sites": [["La", "2c", 0.25, 0.25, 0.2527], ["Ir", "2c", 0.25, 0.25, 0.6282], ["Pd", "2a", 0.75, 0.25, 0], ["Sn", "2b", 0.75, 0.25, 0.5], ["Sn", "2c", 0.25, 0.25, 0.8726]], "relaxed_in": "r²SCAN", "starting_structure": "a calculated one from the Open Quantum Materials Database"}, "values": {"filled_shells": {"La 5d": {"electrons_per_atom": 2.0, "centre_eV": -2.29, "lower_mark_eV": -6.9, "upper_mark_eV": -0.2}, "La 4f": {"electrons_per_atom": 0.2, "centre_eV": -1.67, "lower_mark_eV": -4.5, "upper_mark_eV": -0.2}, "Ir 5d": {"electrons_per_atom": 8.2, "centre_eV": -2.49, "lower_mark_eV": -4.3, "upper_mark_eV": -1.0}, "Pd 4d": {"electrons_per_atom": 9.3, "centre_eV": -3.17, "lower_mark_eV": -4.4, "upper_mark_eV": -1.9}, "Sn 5s": {"electrons_per_atom": 1.3, "centre_eV": -7.81, "lower_mark_eV": -9.4, "upper_mark_eV": -3.1}, "Sn 5p": {"electrons_per_atom": 2.7, "centre_eV": -3.07, "lower_mark_eV": -5.6, "upper_mark_eV": -0.5}}, "states_at_the_fermi_level_per_eV_per_atom": 0.57, "mean_states_per_eV_per_atom_in_ranges_from_the_fermi_level": {"−1.5 to 0 eV": 0.62, "−0.3 to 0 eV": 0.65, "0 to 0.3 eV": 0.48, "0 to 1.5 eV": 0.43}, "shares_at_the_fermi_level_percent": {"Sn 5p": 32, "La 5d": 27, "Ir 5d": 17, "Pd 4d": 10, "Sn 5s": 3, "La 4f": 3, "the rest": 8}, "states_at_the_fermi_level_per_eV_per_atom_of_its_element": {"La 5d": 0.77, "La 4f": 0.088, "Ir 5d": 0.49, "Pd 4d": 0.28, "Sn 5s": 0.045, "Sn 5p": 0.45}}, "ground_state": {"method": "r²SCAN", "program": "our DFT code", "energy_above_hull_meV_per_atom": 0, "magnetic_order": "none"}, "notes_on_the_results": {"notes": ["Within 1.5 eV of the Fermi level the density of states, per eV and atom and averaged over about 0.1 eV, is highest (0.79) at −0.60 eV. It stays above half of that from −1.28 to +0.88 eV. Within 1.5 eV of the Fermi level it is lowest (0.31) at +1.45 eV."]}, "run_times": {"this_property": ["Our DFT code, r²SCAN single point with density of states (10 atoms, 256 k-points, 1,372-point k-mesh for the density of states): 24 s on 16 vCPUs (AMD EPYC)."]}}